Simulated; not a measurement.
{"material": "amorphous SiO₂/largely crystalline HfO₂ with an oxide layer of 50% Ta and 50% Zr, at 10.9×10¹⁴ cations/cm²", "family": "thinner and thicker dipole layers between amorphous silica and largely crystalline hafnia", "design": {"dopant": "Ta", "codopant": "Zr", "share": 50, "cations": 12}, "added_cations_1e14_per_cm2": {"Ta": 5.44, "Zr": 5.44}, "method": "Learned potentials made this structure. NEP89 quenched the two films, and PET-MAD relaxed them, and then, with every mass set to 25 u, melted the middle of the stack at 5000 K, held it at 3200 K for 4.5 ps, cooled it to 1400 K in 9 ps and then to 100 K, and relaxed it. r²SCAN at 500 eV (PAW, Γ point, dipole correction) then relaxed it for up to 12 steps, towards 0.12 eV/Å. Atoms tagged 0 stayed where the potentials put them, and those tagged 2 moved as one body. The undoped stacks' and crystalline oxides' values were calculated beforehand in the DFT code, with the same PAW files. A threshold shift is the vacuum step of a blank, which is the same stack with a layer of HfO₂, less this stack's. The blank's layer has as many cations as this one. What HSE06 adds to the blank is taken from a blank with eight. No cell was tested for whether bonds still join the silica to the hafnia.", "check_against_measurements": "At this dose the method failed its check. With La, Al and Y, mean shifts from the blank were 0.37 V off, where predicting no shift gives 0.29, though the three came out in the measured order. From the stack with no layer, which wasn't the check's zero, they were 0.20 V off. The measured values were interpolated or scaled from other doses, and the other elements and quantities are unchecked at this one. Measured with Ta alone, in other stacks: about +0.1 V from a cap of unknown dose (Sato et al., VLSI Symposium 2008). No measured shift was compared for Zr.", "limits": "There is no silicon channel, gate metal or fixed charge, and the layer was put at the interface by hand. The potentials have no explicit long-range electrostatics. PET-MAD's energies favour large dipoles more than r²SCAN's do, so it probably exaggerates differences between layers. The slab's free faces can set its gap. The melt's height is fixed by an assumed volume for each oxide, which the added thickness mostly repeats.", "note": "This is one small glass. Its step scatters from glass to glass by 0.6 to 1.2 V, depending on the layer, so only the mean of many is a prediction. A state's shares are as the DFT code divides it among the atoms, and another division would give other shares.", "zero_of_the_shifts": "The blank only adds HfO₂ to HfO₂, which should shift nothing, yet its vacuum step lies 0.41 ± 0.05 V from that of the stack with no layer, for an unknown cause. So the zero of these shifts is unsure by about that much, and those from the blank were mostly more negative than the measured ones. This layer's mean shift is negative from the blank and positive from the stack with no layer, so the calculation doesn't show which way it moves a threshold.", "threshold_shift_of_all_cells_V": {"mean": -0.177, "standard_error": 0.065, "cells": 128, "mean_from_the_stack_with_no_layer": 0.232}, "r2SCAN": {"vacuum_step_hafnia_less_silica_eV": -1.869, "slab_gap_eV": 3.94, "highest_filled_state_shares": {"O": 0.95, "Si": 0.0, "Hf": 0.02, "Zr": 0.02, "Ta": 0.01}, "lowest_empty_state_shares": {"O": 0.35, "Si": 0.0, "Hf": 0.12, "Zr": 0.04, "Ta": 0.49}, "threshold_shift_V": 0.183, "largest_force_left_eV_per_angstrom": 0.423, "dopants": {"Ta": {"effective_coordination_number": 5.2, "oxygen_bond_angstrom": 1.949, "share_of_its_oxygens_on_Si": 0.22, "share_of_its_oxygens_on_Hf": 0.59}, "Zr": {"effective_coordination_number": 4.78, "oxygen_bond_angstrom": 2.044, "share_of_its_oxygens_on_Si": 0.43, "share_of_its_oxygens_on_Hf": 0.13}}, "Si_O_Si_bridges": 40, "oxygens_on_one_Si": 16, "O_O_bonds": 0}, "structure_from_the_learned_potentials": {"cell_angstrom": [10.5, 10.5, 31.0], "elements": "O O O O O Si O Si O O O O Si O Si O Si O Si O O O O Si O Si Si Si O Si O O O Si O Si Si O Si Si O O Si O O Si O Si O O O O O O O Si Si O O O O Si O O O O O O Si O O Si O Hf O O O O Hf Hf O O Hf O O Hf O O Hf O Hf O O O O O Hf O Hf O O O O O O O Hf O O O Hf Hf Hf O O Hf O Hf Hf O O O Hf Hf Hf O O O O O O Hf Hf Hf O O Hf O O O O O O Hf O O O O O Zr O O O O O O O Ta Ta Zr O O Ta Zr O O Ta O O Zr O O Zr Ta O O Ta O O Zr O O O", "tags": "000101110101011001100000000101101110000000101101110011000101111110111101122221211211221121212222121122221221211221121212221111222112111211111212111111111111111111111111111111111111111", "positions_angstrom": [[1.98, 3.914, 7.924], [7.871, 2.614, 8.042], [5.545, 5.747, 6.546], [5.417, 8.442, 10.545], [4.013, 0.08, 5.966], [1.332, 1.901, 11.891], [3.384, 4.95, 10.449], [1.91, 4.961, 11.148], [9.98, 6.447, 5.164], [1.643, 3.138, 15.417], [4.756, 4.007, 8.314], [6.836, 1.291, 11.501], [0.583, 4.335, 8.654], [7.276, 9.849, 9.562], [4.2, 9.252, 11.278], [0.914, 9.46, 8.904], [7.845, 2.907, 6.427], [1.546, 3.478, 11.67], [2.082, 10.43, 9.495], [8.814, 4.104, 5.906], [8.344, 1.584, 5.592], [6.611, 7.559, 8.223], [1.002, 4.284, 5.51], [5.262, 9.753, 6.582], [1.362, 9.98, 6.39], [8.335, 0.04, 6.114], [10.143, 5.045, 6.005], [0.039, 10.12, 17.101], [5.351, 8.254, 5.959], [7.074, 5.044, 14.204], [10.442, 1.574, 12.587], [2.798, 0.661, 8.218], [9.264, 8.455, 14.226], [7.858, 0.261, 10.783], [8.297, 3.916, 10.391], [9.176, 7.733, 5.803], [5.084, 4.227, 6.744], [10.095, 8.07, 7.099], [2.203, 3.553, 6.336], [0.196, 9.522, 7.455], [6.27, 3.27, 6.176], [4.989, 9.603, 8.169], [5.318, 1.659, 11.882], [9.394, 0.018, 7.369], [8.906, 1.275, 10.106], [4.718, 4.189, 9.949], [2.123, 1.965, 6.031], [4.217, 4.898, 15.137], [8.462, 9.752, 11.919], [5.999, 5.116, 10.299], [6.756, 10.362, 6.453], [8.835, 9.25, 5.185], [3.752, 8.444, 12.573], [4.532, 0.286, 11.618], [10.26, 2.956, 8.826], [2.582, 0.539, 6.618], [6.294, 7.138, 6.676], [2.982, 9.315, 10.226], [7.734, 7.048, 5.995], [5.626, 5.607, 14.777], [6.945, 4.499, 12.673], [7.36, 5.023, 11.169], [7.982, 6.495, 11.442], [1.703, 6.142, 12.211], [1.629, 1.078, 10.528], [10.331, 5.324, 7.607], [4.81, 2.806, 10.842], [0.829, 5.21, 9.96], [8.771, 2.712, 9.392], [10.128, 3.447, 17.541], [3.7, 4.014, 5.928], [6.093, 8.833, 9.12], [6.999, 0.099, 20.146], [1.78, 7.259, 24.308], [5.278, 0.576, 25.836], [0.03, 0.89, 24.009], [5.277, 3.383, 25.774], [3.29, 2.122, 20.356], [8.781, 2.009, 24.303], [9.023, 0.748, 19.937], [7.557, 8.267, 16.582], [1.778, 0.576, 25.831], [3.628, 3.518, 21.765], [4.565, 1.048, 18.296], [5.281, 8.636, 25.782], [5.281, 7.26, 24.312], [8.363, 2.709, 19.797], [2.058, 8.059, 15.035], [3.531, 9.925, 25.407], [10.264, 4.989, 20.209], [0.032, 9.927, 25.405], [1.614, 5.81, 18.244], [3.529, 0.891, 24.016], [8.78, 5.824, 25.833], [5.275, 5.823, 25.836], [7.034, 8.668, 23.831], [5.11, 0.908, 20.296], [0.03, 6.143, 24.014], [3.357, 10.255, 17.343], [3.549, 7.126, 20.266], [1.778, 5.823, 25.829], [3.529, 6.143, 24.013], [1.776, 3.383, 25.768], [7.029, 6.144, 24.02], [6.33, 0.424, 16.132], [3.523, 3.413, 23.818], [0.027, 4.672, 25.398], [1.832, 10.082, 22.197], [0.029, 8.663, 23.827], [8.798, 7.474, 22.211], [0.054, 8.843, 21.737], [3.526, 4.673, 25.4], [5.278, 2.009, 24.307], [7.148, 7.491, 20.279], [4.583, 8.85, 16.418], [7.031, 9.926, 25.412], [1.718, 2.26, 22.234], [1.778, 2.008, 24.3], [6.998, 9.023, 21.674], [1.783, 8.634, 25.777], [8.778, 3.385, 25.772], [0.025, 3.414, 23.815], [4.742, 3.205, 18.06], [5.421, 6.205, 20.269], [1.602, 6.265, 20.193], [0.386, 10.111, 20.179], [7.028, 3.417, 23.821], [7.03, 0.894, 24.022], [8.781, 8.635, 25.785], [8.634, 4.829, 22.031], [7.67, 3.85, 15.075], [7.028, 4.674, 25.404], [7.063, 3.399, 21.425], [3.551, 8.676, 21.686], [8.767, 2.252, 22.169], [8.784, 0.577, 25.833], [10.385, 3.456, 21.64], [1.729, 7.501, 22.066], [5.347, 2.171, 22.164], [6.695, 2.984, 17.278], [1.453, 0.193, 17.679], [3.538, 8.667, 23.826], [8.845, 9.964, 21.665], [8.781, 7.262, 24.313], [8.06, 6.322, 14.325], [2.63, 8.332, 17.884], [9.328, 0.12, 18.089], [5.79, 2.783, 19.844], [6.351, 8.691, 13.841], [8.204, 3.938, 18.093], [10.398, 0.16, 15.589], [3.412, 0.911, 15.68], [0.427, 5.871, 16.044], [5.301, 7.51, 22.123], [3.514, 4.225, 13.852], [0.076, 8.4, 16.955], [10.33, 7.425, 20.223], [6.226, 9.154, 15.677], [1.239, 4.153, 16.996], [1.918, 7.946, 13.047], [2.054, 4.699, 21.339], [8.069, 1.03, 14.169], [1.802, 0.833, 20.76], [7.931, 7.961, 12.857], [3.284, 10.111, 20.101], [3.202, 5.768, 16.065], [3.158, 2.375, 14.54], [4.553, 3.441, 15.915], [8.474, 5.809, 17.459], [9.819, 0.021, 13.696], [2.475, 1.54, 13.033], [2.648, 3.36, 17.914], [6.744, 2.058, 15.028], [1.89, 7.194, 16.664], [5.262, 4.759, 21.633], [0.749, 9.384, 12.666], [8.766, 6.214, 20.714], [4.825, 5.075, 18.765], [7.352, 5.045, 19.902], [9.126, 7.064, 16.058], [0.294, 2.03, 20.245], [5.186, 9.968, 21.804], [5.206, 2.028, 13.508]]}, "structure_after_r2SCAN": {"cell_angstrom": [10.5, 10.5, 31.0], "elements": "O O O O O Si O Si O O O O Si O Si O Si O Si O O O O Si O Si Si Si O Si O O O Si O Si Si O Si Si O O Si O O Si O Si O O O O O O O Si Si O O O O Si O O O O O O Si O O Si O Hf O O O O Hf Hf O O Hf O O Hf O O Hf O Hf O O O O O Hf O Hf O O O O O O O Hf O O O Hf Hf Hf O O Hf O Hf Hf O O O Hf Hf Hf O O O O O O Hf Hf Hf O O Hf O O O O O O Hf O O O O O Zr O O O O O O O Ta Ta Zr O O Ta Zr O O Ta O O Zr O O Zr Ta O O Ta O O Zr O O O", "tags": "000101110101011001100000000101101110000000101101110011000101111110111101122221211211221121212222121122221221211221121212221111222112111211111212111111111111111111111111111111111111111", "positions_angstrom": [[1.98, 3.914, 7.924], [7.871, 2.614, 8.042], [5.545, 5.747, 6.546], [5.278, 8.223, 10.426], [4.013, 0.08, 5.966], [1.3, 1.823, 11.806], [3.408, 4.754, 10.502], [1.928, 4.85, 11.168], [9.98, 6.447, 5.164], [1.643, 2.949, 14.911], [4.756, 4.007, 8.314], [7.023, 1.227, 11.569], [0.583, 4.335, 8.654], [7.214, 9.749, 9.662], [4.202, 9.131, 11.233], [0.914, 9.46, 8.904], [7.845, 2.907, 6.427], [1.45, 3.422, 11.741], [2.063, 10.436, 9.476], [8.814, 4.104, 5.906], [8.344, 1.584, 5.592], [6.611, 7.559, 8.223], [1.002, 4.284, 5.51], [5.262, 9.753, 6.582], [1.362, 9.98, 6.39], [8.335, 0.04, 6.114], [10.143, 5.045, 6.005], [0.144, 9.734, 16.979], [5.351, 8.254, 5.959], [7.229, 4.798, 14.235], [10.483, 1.412, 12.587], [2.798, 0.661, 8.218], [9.402, 8.254, 14.236], [7.957, 0.137, 10.797], [8.319, 3.674, 10.438], [9.176, 7.733, 5.803], [5.084, 4.227, 6.744], [10.095, 8.07, 7.099], [2.203, 3.553, 6.336], [0.196, 9.522, 7.455], [6.27, 3.27, 6.176], [4.989, 9.603, 8.169], [5.448, 1.508, 11.753], [9.394, 0.018, 7.369], [8.97, 1.105, 10.007], [4.755, 4.066, 9.946], [2.123, 1.965, 6.031], [4.33, 4.631, 14.912], [8.568, 9.604, 11.907], [6.031, 4.947, 10.419], [6.756, 10.362, 6.453], [8.835, 9.25, 5.185], [3.806, 8.394, 12.588], [4.784, 0.094, 11.48], [10.26, 2.956, 8.826], [2.582, 0.539, 6.618], [6.294, 7.138, 6.676], [2.922, 9.352, 10.294], [7.734, 7.048, 5.995], [5.766, 5.358, 14.74], [7.104, 4.198, 12.736], [7.426, 4.77, 11.216], [8.138, 6.2, 11.441], [1.775, 6.038, 12.235], [1.504, 1.136, 10.373], [10.331, 5.324, 7.607], [4.905, 2.604, 10.696], [0.868, 5.169, 9.98], [8.807, 2.573, 9.358], [10.017, 2.9, 17.001], [3.7, 4.014, 5.928], [6.044, 8.78, 9.119], [6.961, -0.688, 19.658], [1.729, 6.366, 23.754], [5.227, -0.317, 25.281], [-0.021, -0.003, 23.455], [5.226, 2.49, 25.219], [3.237, 1.435, 19.658], [8.73, 1.116, 23.749], [8.907, 0.103, 19.626], [7.51, 7.832, 16.501], [1.727, -0.316, 25.276], [3.6, 2.667, 21.201], [4.578, 0.239, 17.803], [5.23, 7.744, 25.228], [5.23, 6.367, 23.758], [8.286, 2.052, 19.238], [2.117, 8.026, 15.024], [3.48, 9.032, 24.853], [10.298, 4.239, 19.666], [-0.019, 9.034, 24.851], [1.679, 5.223, 17.83], [3.478, -0.002, 23.461], [8.729, 4.931, 25.279], [5.224, 4.93, 25.281], [6.983, 7.775, 23.276], [5.093, 0.086, 19.84], [-0.021, 5.25, 23.459], [3.314, 9.683, 16.762], [3.491, 6.374, 19.821], [1.727, 4.93, 25.274], [3.478, 5.25, 23.459], [1.725, 2.491, 25.214], [6.978, 5.251, 23.466], [6.193, -0.069, 15.553], [3.472, 2.52, 23.264], [-0.024, 3.78, 24.844], [1.756, 9.207, 21.537], [-0.022, 7.771, 23.273], [8.753, 6.616, 21.597], [-0.024, 8.054, 21.211], [3.475, 3.78, 24.845], [5.228, 1.116, 23.752], [7.057, 6.736, 19.713], [4.589, 8.276, 16.002], [6.98, 9.033, 24.857], [1.758, 1.334, 21.646], [1.728, 1.115, 23.745], [6.968, 8.185, 21.167], [1.732, 7.742, 25.223], [8.727, 2.492, 25.218], [-0.026, 2.521, 23.26], [4.535, 2.43, 17.726], [5.354, 5.424, 19.876], [1.575, 5.471, 19.82], [0.171, 9.407, 19.718], [6.977, 2.524, 23.266], [6.979, 0.001, 23.468], [8.73, 7.743, 25.231], [8.6, 4.031, 21.351], [7.724, 3.633, 15.229], [6.977, 3.781, 24.85], [7.016, 2.658, 20.908], [3.491, 7.928, 21.179], [8.716, 1.407, 21.566], [8.734, -0.316, 25.278], [10.385, 2.728, 21.084], [1.655, 6.651, 21.58], [5.224, 1.298, 21.644], [6.569, 2.253, 16.937], [1.554, -0.287, 17.743], [3.487, 7.774, 23.271], [8.756, 9.161, 21.275], [8.73, 6.37, 23.759], [8.247, 6.038, 14.332], [2.672, 7.836, 17.666], [9.304, -0.269, 17.698], [5.715, 1.996, 19.406], [6.498, 8.163, 13.574], [8.125, 3.311, 17.629], [10.848, -0.176, 15.496], [3.368, 0.682, 15.379], [0.406, 5.546, 15.763], [5.266, 6.662, 21.621], [3.708, 4.014, 13.567], [0.107, 8.027, 16.854], [10.347, 6.69, 19.665], [6.26, 8.634, 15.381], [1.132, 3.674, 16.599], [1.988, 7.845, 13.028], [1.946, 3.842, 20.933], [8.321, 0.844, 14.296], [1.733, 0.048, 20.071], [8.23, 7.708, 12.755], [3.342, 9.396, 19.69], [3.285, 5.563, 15.707], [3.243, 2.167, 14.227], [4.537, 3.172, 15.695], [8.717, 5.424, 17.732], [9.986, -0.181, 13.691], [2.589, 1.331, 12.713], [2.445, 2.701, 17.431], [6.779, 1.733, 14.882], [1.935, 6.757, 16.417], [5.226, 3.943, 21.224], [0.791, 9.21, 12.516], [8.729, 5.474, 19.98], [4.525, 4.22, 18.526], [7.164, 4.274, 19.382], [9.162, 6.711, 16.142], [0.239, 1.35, 19.707], [5.18, 9.123, 21.342], [5.255, 1.834, 13.365]]}, "run_times": ["melt and quench of 2 cells with the learned potential PET-MAD, 64 runs (183 atoms): 2,191 to 5,471 s each on 4 vCPUs (AMD EPYC, Intel Xeon).", "r²SCAN relaxation, 128 runs (183 atoms): 156 to 1,100 s each on 16 vCPUs (AMD EPYC, Intel Xeon).", "HSE06 single point, 4 runs (183 atoms): 549 to 808 s each on 16 vCPUs (AMD EPYC)."]}